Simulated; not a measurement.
{"material": "amorphous Hf₅₂Y₄₈ oxide", "family": "amorphous high-κ oxides", "design": {"base": "Y", "second": "Hf", "second_percent": 52, "third": null, "third_percent": 0, "fourth": null, "fourth_percent": 0, "nitrogen": 0}, "nominal_atomic_percent": {"Hf": 18.84, "O": 63.77, "Y": 17.39}, "method": "One cell of this glass, which learned potentials quenched from the melt and DFT then relaxed. One cell's values scatter about the glass's. Springs kept the hot anions from pairing. So fast a quench leaves more disorder than a real glass has, and the composition may really crystallise or unmix. VASP then calculated the cells in r²SCAN+rVV10 at one k-point, without spin. A cell counts as relaxed if no force is over 0.15 eV/Å. A learned potential proposes how the ions follow a strain or a field, and directions in which it slides are pinned. That can leave one cell's modulus a fifth too high. The moduli are Voigt's averages, an upper bound. Neighbours are counted within 1.32 times the cation's usual distance to its three nearest anions, and their means are over the cations. The mean bond length averages each kind of bond's median. The formation energy is from the elements' crystals and molecules, whose runs had their own cutoff and k-meshes, with no correction. The electrons' responses are plain r²SCAN's. The spectrum is of independent electrons on a finer mesh, with the empty bands raised by HSE06's shift. Tauc's line is fitted where α is 30,000 to 200,000 per cm, and no gap is given where it ends well below the cells' lowest transitions. The index is at 633 nm, from ε∞ in a finite field, with that spectrum's dispersion.", "check_against_measurements": {"summary": "Against measurements on dense films and bulk glasses of oxides and oxynitrides, this method's mean error, and its root-mean-square error in a change, were: density 1% low and 5% (45 cases); Young's modulus 18% low and 21% (29 cases); index 1% high and 3% (34 cases); dielectric constant κ 3% low and 37% (76 cases); Tauc gap 13% low and 23% (31 cases, and 1 with no value). Over amorphous materials of all sorts, they were 1% high and 2% for 50 bond lengths, and 1% high and 13% for 53 coordination numbers. No formation energy or thermal conductivity was compared.", "properties": {"density": {"bar": "met", "least_change_taken_as_resolved": "12%"}, "Young's modulus": {"bar": "missed, with an error in a change of 21% (23% among films), against a bar of 11% and 64% for predicting no change", "least_change_taken_as_resolved": "26%"}, "refractive index": {"bar": "missed, with an error in a change of 4.1% among films, against a bar of 3.5% and 19% for predicting no change", "least_change_taken_as_resolved": "7%"}, "dielectric constant κ": {"bar": "missed, with an error in a change of 37% (45% among films), against a bar of 15% and 90% for predicting no change", "least_change_taken_as_resolved": "57%"}, "Tauc gap": {"bar": "missed, with an error in a change of 23%, against a bar of 9% and 39% for predicting no change", "least_change_taken_as_resolved": "26%"}, "mean bond length": {"bar": "missed, with an error in a change of 2.7% among films, against a bar of 2% and 22% for predicting no change", "least_change_taken_as_resolved": "4%"}, "mean coordination number": {"bar": "missed, with an error in a change of 13% (15% among films), against a bar of 10% and 69% for predicting no change", "least_change_taken_as_resolved": "17%"}}}, "atoms_in_the_cell": {"Hf": 19, "O": 65, "Y": 18}, "density_g_per_cm3": 7.243, "youngs_modulus_gpa": 126.877, "mean_coordination": 6.27, "mean_bond_length_angstrom": 2.194, "formation_energy_ev_per_atom": -3.808, "bulk_modulus_gpa": 115.591, "shear_modulus_gpa": 48.167, "failures": [], "structure_from_the_learned_potential": {"cubic_cell_side_angstrom": 11.146, "positions_angstrom": {"Hf": [[4.228, 7.871, 10.727], [4.881, 9.777, 4.647], [3.0, 10.058, 1.855], [0.498, 9.169, 6.689], [2.946, 0.685, 6.644], [9.485, 6.725, 5.475], [7.601, 2.49, 1.443], [6.094, 6.593, 5.942], [11.101, 7.989, 3.075], [8.926, 0.263, 10.748], [9.034, 2.141, 4.205], [2.149, 3.235, 9.288], [9.582, 8.328, 10.699], [4.747, 5.389, 8.688], [3.746, 3.907, 5.861], [6.459, 4.342, 3.813], [5.723, 10.664, 11.049], [7.707, 5.699, 10.146], [8.856, 0.691, 7.602]], "O": [[8.322, 7.558, 9.249], [3.302, 6.627, 0.83], [4.984, 3.041, 4.471], [7.873, 10.711, 9.095], [9.619, 2.129, 6.274], [11.028, 2.695, 3.897], [6.601, 4.383, 9.038], [11.115, 7.371, 9.885], [1.16, 2.064, 10.6], [2.082, 4.866, 5.065], [4.123, 3.823, 10.078], [1.047, 9.627, 2.654], [1.195, 4.84, 10.118], [0.512, 3.552, 8.137], [3.38, 6.955, 9.107], [2.192, 1.35, 8.331], [4.48, 2.154, 7.082], [7.662, 5.566, 5.136], [4.674, 0.148, 1.534], [9.278, 4.837, 9.148], [7.482, 1.369, 3.094], [5.732, 7.098, 7.85], [10.004, 10.305, 7.066], [6.929, 1.281, 11.035], [4.47, 10.404, 6.683], [10.524, 10.187, 10.539], [8.851, 7.85, 3.32], [3.129, 4.501, 7.742], [2.667, 9.425, 11.122], [2.334, 2.307, 5.542], [2.07, 7.886, 6.172], [5.192, 8.906, 1.025], [6.588, 9.481, 3.767], [3.599, 8.93, 3.414], [1.478, 10.782, 5.647], [9.97, 4.992, 6.439], [7.447, 3.023, 5.222], [2.993, 3.833, 2.138], [7.911, 9.771, 0.474], [7.209, 2.006, 7.705], [10.945, 4.774, 1.255], [5.79, 3.321, 1.971], [2.267, 0.73, 2.295], [7.407, 10.855, 6.293], [4.514, 0.588, 9.936], [8.18, 4.236, 0.365], [4.778, 5.58, 4.592], [10.502, 5.97, 3.89], [5.322, 9.193, 9.517], [4.704, 8.003, 5.623], [5.611, 6.256, 10.55], [9.444, 1.751, 0.886], [9.729, 0.256, 4.023], [6.515, 5.926, 2.481], [1.525, 6.74, 2.801], [10.56, 7.661, 1.217], [9.616, 1.547, 9.298], [7.78, 7.919, 6.131], [4.327, 0.527, 4.498], [8.396, 3.766, 2.98], [10.572, 7.45, 7.064], [8.24, 6.972, 0.536], [5.559, 4.773, 6.811], [10.603, 8.677, 4.91], [1.847, 9.79, 8.143]], "Y": [[4.072, 1.937, 2.725], [10.422, 3.322, 10.628], [4.558, 4.886, 0.999], [6.054, 1.429, 5.767], [1.092, 4.423, 3.008], [2.975, 6.941, 4.455], [7.002, 8.137, 2.023], [5.612, 2.226, 9.186], [8.06, 3.961, 7.169], [0.72, 0.42, 3.786], [1.145, 6.459, 0.381], [7.116, 8.947, 8.084], [0.381, 3.356, 6.055], [3.62, 8.548, 7.594], [11.103, 5.78, 8.362], [8.556, 9.734, 4.783], [9.075, 5.657, 2.105], [1.508, 11.062, 9.922]]}}, "structure_relaxed_by_dft": {"cubic_cell_side_angstrom": 11.141, "positions_angstrom": {"Hf": [[4.23, 7.865, 10.729], [4.876, 9.768, 4.653], [2.993, 10.043, 1.851], [0.505, 9.167, 6.675], [2.948, 0.674, 6.634], [9.481, 6.723, 5.47], [7.599, 2.488, 1.447], [6.096, 6.592, 5.935], [11.092, 7.977, 3.07], [8.926, 0.271, 10.748], [9.031, 2.145, 4.213], [2.147, 3.235, 9.286], [9.573, 8.329, 10.687], [4.735, 5.388, 8.675], [3.74, 3.898, 5.857], [6.456, 4.33, 3.813], [5.721, 10.655, 11.043], [7.697, 5.7, 10.147], [8.853, 0.689, 7.605]], "O": [[8.297, 7.561, 9.249], [3.313, 6.615, 0.841], [4.984, 3.03, 4.475], [7.864, 10.709, 9.094], [9.615, 2.13, 6.281], [11.019, 2.702, 3.904], [6.599, 4.388, 9.018], [11.104, 7.369, 9.873], [1.165, 2.064, 10.607], [2.082, 4.867, 5.054], [4.122, 3.818, 10.061], [1.056, 9.618, 2.662], [1.209, 4.838, 10.121], [0.487, 3.543, 8.159], [3.368, 6.944, 9.112], [2.173, 1.363, 8.313], [4.477, 2.148, 7.083], [7.667, 5.554, 5.144], [4.673, 0.14, 1.536], [9.275, 4.851, 9.147], [7.46, 1.371, 3.11], [5.713, 7.099, 7.841], [9.997, 10.293, 7.061], [6.928, 1.28, 11.03], [4.479, 10.393, 6.684], [10.522, 10.188, 10.533], [8.852, 7.838, 3.329], [3.109, 4.497, 7.732], [2.662, 9.393, 11.116], [2.34, 2.307, 5.538], [2.075, 7.891, 6.153], [5.191, 8.901, 1.027], [6.588, 9.469, 3.779], [3.603, 8.924, 3.409], [1.469, 10.782, 5.632], [9.977, 4.984, 6.429], [7.445, 3.03, 5.23], [3.0, 3.84, 2.154], [7.908, 9.768, 0.463], [7.21, 2.001, 7.702], [10.934, 4.79, 1.243], [5.787, 3.317, 1.979], [2.265, 0.729, 2.27], [7.415, 10.86, 6.292], [4.503, 0.587, 9.938], [8.156, 4.234, 0.37], [4.797, 5.572, 4.578], [10.504, 5.97, 3.882], [5.317, 9.186, 9.517], [4.694, 7.992, 5.618], [5.609, 6.25, 10.537], [9.441, 1.753, 0.898], [9.726, 0.259, 4.024], [6.54, 5.926, 2.487], [1.524, 6.737, 2.786], [10.55, 7.683, 1.211], [9.62, 1.544, 9.295], [7.78, 7.912, 6.133], [4.296, 0.522, 4.52], [8.395, 3.755, 2.983], [10.572, 7.445, 7.056], [8.243, 6.973, 0.535], [5.534, 4.774, 6.802], [10.599, 8.671, 4.909], [1.855, 9.802, 8.128]], "Y": [[4.065, 1.929, 2.726], [10.425, 3.328, 10.618], [4.558, 4.869, 0.987], [6.058, 1.428, 5.77], [1.077, 4.425, 3.001], [2.98, 6.929, 4.434], [7.007, 8.142, 2.026], [5.611, 2.224, 9.177], [8.071, 3.961, 7.176], [0.722, 0.429, 3.763], [1.155, 6.477, 0.374], [7.103, 8.949, 8.075], [0.388, 3.348, 6.068], [3.62, 8.542, 7.601], [11.111, 5.779, 8.353], [8.561, 9.732, 4.789], [9.06, 5.654, 2.109], [1.505, 11.069, 9.919]]}}, "run_times": ["melt and quench on the learned potential PET-MAD-S 1.6 (with VASP's single points, to correct its pressure), 6 runs (97 to 102 atoms): 5,295 to 11,598 s each on 4 vCPUs (AMD EPYC).", "r²SCAN+rVV10 relaxation in VASP, 6 runs (97 to 102 atoms): 322 to 603 s each on 16 vCPUs (AMD EPYC, Intel Xeon).", "r²SCAN response to a field in VASP, 4 runs (97 to 102 atoms): 1,390 to 2,617 s each on 16 vCPUs (AMD EPYC).", "r²SCAN+rVV10 force constants in VASP, 4 runs (97 to 102 atoms): 627 to 921 s each on 16 vCPUs (AMD EPYC).", "r²SCAN+rVV10 elastic constants in VASP, 6 runs (97 to 102 atoms): 1,072 to 1,999 s each on 16 vCPUs (AMD EPYC, Intel Xeon).", "HSE06 levels in VASP, 4 runs (97 to 102 atoms): 266 to 376 s each on 16 vCPUs (AMD EPYC, Intel Xeon).", "r²SCAN optical spectrum in VASP, 4 runs (97 to 102 atoms): 700 to 876 s each on 16 vCPUs (AMD EPYC, Intel Xeon)."]}